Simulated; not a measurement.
{"formula": "C6H18Cl2MnN18O4", "space_group": "P3", "property": "effective masses", "method": {"name": "r²SCAN+rVV10 without spin–orbit coupling or phonons, as the bare bands' conductivity masses, averaged over each edge's carriers at 300 K", "program": "The DFT code and BoltzTraP2 26.3.1"}, "notes": ["A carrier's mass is the harmonic mean over directions.", "The distance to the next band is the least at one k-point, among the states within 0.1 eV of the edge.", "A density-of-states mass is that of one band with both spins which would hold as many carriers.", "The moments are held in their order, which a real crystal may have lost at 300 K. Another order, even of nearly the same energy, can halve or double a heavy mass.", "Values are capped at 50 mₑ. A heavier mass is only rough, and the interpolation's noise can make it far too light.", "Coordinates of k are in the reciprocal axes of the conventional cell.", "The remaining notes are on the crystal's structure and ground state.", "Without a U, the gap in r²SCAN+rVV10 of a compound with moments on an open d shell can be several times too narrow.", "r²SCAN+rVV10 can choose the wrong magnetic order, or give one to a crystal that really has none."], "caution": "Some of these results are doubtful; see the notes after them.", "values": {"electron_mass_mₑ": 21, "electron_masses_by_direction_mₑ": {"in the ab plane": "over 50", "along c": 8.3}, "electron_density_of_states_mass_mₑ": 11, "effective_density_of_conduction_states_at_300_K_per_cm3": 9.6e+20, "conduction_bottom_at": "L", "distance_to_the_next_conduction_band_of_its_spin_eV": 0.0, "distance_to_the_conduction_bottom_of_the_other_spin_eV": 0.4, "hole_mass_mₑ": "over 50", "hole_masses_by_direction_mₑ": {"in the ab plane": "over 50", "along c": "over 50"}, "hole_density_of_states_mass_mₑ": 24, "effective_density_of_valence_states_at_300_K_per_cm3": 3e+21, "valence_top_at": "near k = (0.33, 0.33, 0.3)", "distance_to_the_next_valence_band_of_its_spin_eV": 0.0, "distance_to_the_valence_top_of_the_other_spin_eV": 1.28}, "structure": {"cell": {"a": 9.263, "c": 6.138}, "sites": [["Mn", "1a", 0, 0, -0.0084], ["C", "3d", 0.0637, 0.4103, 0.5997], ["C", "3d", 0.3277, 0.025, 0.9205], ["O", "1b", "1/3", "2/3", 0.8813], ["O", "3d", 0.1914, 0.6776, 0.1961], ["N", "3d", 0.0372, 0.2184, 0.8233], ["N", "3d", 0.0935, 0.2876, 0.6174], ["N", "3d", 0.2415, 0.1246, 0.2098], ["N", "3d", 0.3602, 0.0851, 0.1253], ["N", "3d", 0.4359, 0.0124, 0.7841], ["N", "3d", 0.4671, 0.3963, 0.8287], ["H", "3d", 0.0289, 0.6509, 0.8254], ["H", "3d", 0.0928, 0.4927, 0.4617], ["H", "3d", 0.2163, 0.0815, 0.3662], ["H", "3d", 0.2916, 0.251, 0.2118], ["H", "3d", 0.4811, 0.1616, 0.1714], ["H", "3d", 0.4806, 0.3314, 0.7032], ["Cl", "1b", "1/3", "2/3", 0.1171], ["Cl", "1c", "2/3", "1/3", 0.4234]], "relaxed_in": "r²SCAN+rVV10", "starting_structure": "a measured one from the Crystallography Open Database"}, "ground_state": {"method": "r²SCAN+rVV10", "program": "dft", "energy_above_hull_meV_per_atom": 440, "magnetic_order": "ferromagnetic", "kind_of_order_is_decided_in_this_method": false}, "notes_on_the_results": {"notes": ["Electrons, whose edge lies at L: 87 mₑ in the ab plane and 8.33 along c, with a harmonic mean of 21.0. Their density-of-states mass, that of one band with both spins which would hold as many carriers as all their valleys do, is 11.3 mₑ. At the edge's own wavevector, the next band of its spin lies 0.02 eV higher. Among the states within 0.1 eV of the edge, that vertical distance falls to zero. The other spin's edge lies about 0.40 eV higher.", "Holes, whose edge lies at a point near k = (0.33, 0.33, 0.3): 1900 mₑ in the ab plane and 320 along c, with a harmonic mean of 720. Their density-of-states mass, that of one band with both spins which would hold as many carriers as all their valleys do, is 24.4 mₑ. At the edge's own wavevector, the next band of its spin lies 0.02 eV lower. Among the states within 0.1 eV of the edge, that vertical distance falls to zero. The other spin's edge lies about 1.28 eV lower.", "HSE06 puts the valence top at L, so the holes' masses may differ from these.", "The remaining notes are on the crystal's structure and ground state.", "Its volume ends 6% smaller than in the measured structure from which it began. The calculation leaves out thermal and zero-point expansion.", "The magnetic order is undecided, since the lowest states are too close to rank with confidence."], "on_the_method": {"known_error": "We have no test on magnets or on crystals of molecules or on bands as narrow as its electrons' and holes', whose masses depend strongly on the functional, and whose real carriers often hop as small polarons."}}, "run_times": {"this_property": ["r²SCAN+rVV10 single point with band energies, 5 runs (49 atoms, 96 k-points, spin-polarised): from 23 s (bands at 1 k-point) to 2.4 min (bands at 320 k-points) on 16 vCPUs, summing to 6.5 min.", "BoltzTraP2, band interpolation and Boltzmann transport (49 atoms, 7 bands, 57 irreducible k-points): 3 s on 4 vCPUs (AMD EPYC).", "Together these used 1.7 vCPU-hours."]}}